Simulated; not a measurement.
{"material": "amorphous Al₆₃Hf₂₂Ti₁₀La₅ oxide", "family": "amorphous high-κ oxides", "design": {"base": "Al", "second": "La", "second_percent": 5, "third": "Ti", "third_percent": 10, "fourth": "Hf", "fourth_percent": 22, "nitrogen": 0}, "nominal_atomic_percent": {"Al": 23.68, "Hf": 8.27, "La": 1.88, "O": 62.41, "Ti": 3.76}, "method": "One cell of this glass, which learned potentials quenched from the melt and DFT then relaxed. One cell's values scatter about the glass's. Springs kept the hot anions from pairing. So fast a quench leaves more disorder than a real glass has, and the composition may really crystallise or unmix. VASP then calculated the cells in r²SCAN+rVV10 at one k-point, without spin. A cell counts as relaxed if no force is over 0.15 eV/Å. A learned potential proposes how the ions follow a strain or a field, and directions in which it slides are pinned. That can leave one cell's modulus a fifth too high. The moduli are Voigt's averages, an upper bound. Neighbours are counted within 1.32 times the cation's usual distance to its three nearest anions, and their means are over the cations. The mean bond length averages each kind of bond's median. The formation energy is from the elements' crystals and molecules, whose runs had their own cutoff and k-meshes, with no correction. The electrons' responses are plain r²SCAN's. The spectrum is of independent electrons on a finer mesh, with the empty bands raised by HSE06's shift. Tauc's line is fitted where α is 30,000 to 200,000 per cm, and no gap is given where it ends well below the cells' lowest transitions. The index is at 633 nm, from ε∞ in a finite field, with that spectrum's dispersion.", "check_against_measurements": {"summary": "Against measurements on dense films and bulk glasses of oxides and oxynitrides, this method's mean error, and its root-mean-square error in a change, were: density 1% low and 5% (45 cases); Young's modulus 18% low and 21% (29 cases); index 1% high and 3% (34 cases); dielectric constant κ 3% low and 37% (76 cases); Tauc gap 13% low and 23% (31 cases, and 1 with no value). Over amorphous materials of all sorts, they were 1% high and 2% for 50 bond lengths, and 1% high and 13% for 53 coordination numbers. No formation energy or thermal conductivity was compared.", "properties": {"density": {"bar": "met", "least_change_taken_as_resolved": "12%"}, "Young's modulus": {"bar": "missed, with an error in a change of 21% (23% among films), against a bar of 11% and 64% for predicting no change", "least_change_taken_as_resolved": "26%"}, "refractive index": {"bar": "missed, with an error in a change of 4.1% among films, against a bar of 3.5% and 19% for predicting no change", "least_change_taken_as_resolved": "7%"}, "dielectric constant κ": {"bar": "missed, with an error in a change of 37% (45% among films), against a bar of 15% and 90% for predicting no change", "least_change_taken_as_resolved": "57%"}, "Tauc gap": {"bar": "missed, with an error in a change of 23%, against a bar of 9% and 39% for predicting no change", "least_change_taken_as_resolved": "26%"}, "mean bond length": {"bar": "missed, with an error in a change of 2.7% among films, against a bar of 2% and 22% for predicting no change", "least_change_taken_as_resolved": "4%"}, "mean coordination number": {"bar": "missed, with an error in a change of 13% (15% among films), against a bar of 10% and 69% for predicting no change", "least_change_taken_as_resolved": "17%"}}}, "atoms_in_the_cell": {"Al": 24, "Hf": 8, "La": 2, "O": 63, "Ti": 4}, "density_g_per_cm3": 4.877, "youngs_modulus_gpa": 132.766, "mean_coordination": 4.947, "mean_bond_length_angstrom": 1.937, "formation_energy_ev_per_atom": -3.383, "static_dielectric_constant": 11.701, "refractive_index": 1.844, "tauc_gap_ev": 4.378, "bulk_modulus_gpa": 119.914, "shear_modulus_gpa": 50.463, "electronic_dielectric_constant": 3.318, "hse06_gap_between_levels_at_gamma_ev": 4.432, "failures": [], "structure_from_the_learned_potential": {"cubic_cell_side_angstrom": 10.659, "positions_angstrom": {"Al": [[6.075, 6.448, 10.461], [1.147, 7.171, 5.733], [7.637, 10.488, 4.84], [1.131, 0.355, 3.602], [2.789, 9.445, 5.587], [8.189, 4.508, 10.452], [1.067, 8.966, 8.148], [8.61, 8.022, 5.574], [3.363, 2.85, 7.124], [6.775, 8.942, 8.363], [6.131, 2.579, 0.935], [5.391, 5.72, 4.845], [0.91, 3.021, 4.925], [2.302, 5.381, 3.491], [7.145, 3.11, 5.318], [2.081, 7.01, 0.828], [10.13, 5.601, 1.547], [4.335, 3.466, 3.617], [3.766, 4.597, 0.88], [9.102, 10.058, 2.5], [1.295, 8.343, 2.929], [5.015, 8.656, 4.084], [3.351, 10.084, 1.647], [1.676, 2.815, 9.422]], "Hf": [[7.384, 7.289, 2.382], [1.4, 2.545, 1.579], [8.983, 2.386, 2.484], [3.833, 0.007, 8.625], [6.188, 9.852, 0.764], [0.28, 6.033, 8.825], [9.468, 5.199, 4.701], [7.263, 6.064, 7.431]], "La": [[9.287, 0.818, 9.759], [3.75, 6.596, 8.164]], "O": [[7.766, 3.282, 1.095], [1.793, 7.08, 4.09], [4.093, 4.18, 8.101], [0.045, 9.617, 3.048], [2.533, 3.569, 0.129], [2.39, 3.153, 5.793], [6.983, 1.383, 5.55], [0.723, 1.801, 10.441], [2.632, 3.509, 2.882], [2.3, 9.696, 3.927], [0.304, 10.53, 8.228], [7.748, 8.066, 7.156], [10.167, 3.628, 5.916], [4.947, 3.578, 1.802], [7.351, 9.895, 9.722], [0.346, 2.04, 3.361], [2.204, 0.734, 2.084], [5.735, 2.52, 9.848], [10.525, 7.925, 8.769], [5.826, 7.075, 3.707], [0.612, 3.859, 8.472], [5.948, 9.916, 4.94], [8.974, 9.888, 5.942], [7.811, 6.183, 5.411], [5.475, 9.981, 7.884], [6.835, 4.944, 9.21], [8.075, 8.674, 3.997], [8.996, 6.025, 2.859], [2.885, 5.82, 1.829], [10.383, 3.822, 1.728], [0.541, 6.985, 1.736], [8.021, 9.054, 1.559], [9.531, 0.761, 1.361], [1.291, 8.861, 6.356], [2.752, 1.822, 8.459], [4.788, 9.566, 2.546], [6.134, 7.354, 8.902], [0.743, 4.747, 4.134], [4.53, 5.667, 10.392], [9.734, 5.502, 10.48], [5.899, 4.023, 4.498], [3.821, 5.145, 4.311], [9.241, 5.427, 7.744], [2.745, 9.027, 8.654], [5.915, 7.816, 0.951], [10.103, 7.073, 5.434], [7.327, 3.797, 6.969], [1.957, 6.427, 9.879], [3.483, 0.144, 6.437], [8.406, 3.479, 4.1], [5.031, 2.144, 7.082], [8.481, 0.662, 3.568], [2.365, 8.627, 1.458], [3.959, 8.184, 5.413], [5.455, 5.992, 6.583], [0.828, 0.924, 5.356], [4.234, 10.405, 0.04], [6.53, 0.989, 1.473], [9.354, 1.64, 7.354], [4.488, 1.783, 4.268], [7.398, 5.864, 0.83], [1.609, 6.288, 7.164], [8.768, 3.139, 9.37]], "Ti": [[9.527, 3.534, 7.715], [5.1, 0.861, 5.619], [5.789, 3.458, 8.351], [10.297, 0.334, 6.582]]}}, "structure_relaxed_by_dft": {"cubic_cell_side_angstrom": 10.655, "positions_angstrom": {"Al": [[6.084, 6.447, 10.453], [1.146, 7.166, 5.722], [7.632, 10.479, 4.849], [1.127, 0.351, 3.6], [2.785, 9.451, 5.591], [8.187, 4.504, 10.448], [1.057, 8.958, 8.14], [8.607, 8.02, 5.566], [3.367, 2.848, 7.118], [6.781, 8.95, 8.363], [6.123, 2.574, 0.941], [5.393, 5.711, 4.844], [0.914, 3.017, 4.914], [2.3, 5.377, 3.486], [7.141, 3.099, 5.323], [2.082, 7.008, 0.823], [10.122, 5.6, 1.544], [4.327, 3.468, 3.618], [3.769, 4.602, 0.861], [9.088, 10.052, 2.513], [1.294, 8.34, 2.924], [5.013, 8.646, 4.097], [3.357, 10.078, 1.656], [1.672, 2.815, 9.418]], "Hf": [[7.378, 7.284, 2.385], [1.401, 2.546, 1.585], [8.969, 2.383, 2.487], [3.825, 0.008, 8.63], [6.19, 9.849, 0.776], [0.283, 6.019, 8.812], [9.462, 5.196, 4.701], [7.264, 6.081, 7.427]], "La": [[9.286, 0.835, 9.757], [3.748, 6.599, 8.147]], "O": [[7.759, 3.279, 1.086], [1.793, 7.076, 4.082], [4.094, 4.173, 8.103], [0.041, 9.613, 3.044], [2.541, 3.559, 0.127], [2.397, 3.144, 5.782], [6.983, 1.375, 5.569], [0.717, 1.806, 10.44], [2.624, 3.502, 2.895], [2.3, 9.692, 3.93], [0.305, 10.529, 8.223], [7.74, 8.083, 7.141], [10.168, 3.613, 5.907], [4.942, 3.586, 1.799], [7.351, 9.904, 9.725], [0.33, 2.031, 3.357], [2.202, 0.731, 2.083], [5.728, 2.523, 9.85], [10.503, 7.911, 8.742], [5.822, 7.071, 3.717], [0.605, 3.847, 8.463], [5.942, 9.912, 4.951], [8.988, 9.881, 5.933], [7.803, 6.193, 5.404], [5.474, 9.987, 7.898], [6.835, 4.95, 9.205], [8.064, 8.68, 3.994], [8.992, 6.022, 2.859], [2.879, 5.807, 1.821], [10.375, 3.823, 1.739], [0.542, 6.982, 1.73], [8.009, 9.052, 1.566], [9.507, 0.758, 1.367], [1.293, 8.852, 6.352], [2.755, 1.822, 8.455], [4.796, 9.554, 2.555], [6.163, 7.355, 8.899], [0.742, 4.751, 4.135], [4.533, 5.677, 10.376], [9.739, 5.485, 10.468], [5.893, 4.011, 4.505], [3.823, 5.151, 4.301], [9.239, 5.434, 7.716], [2.739, 9.021, 8.642], [5.917, 7.81, 0.953], [10.098, 7.073, 5.429], [7.339, 3.794, 6.966], [1.953, 6.415, 9.872], [3.486, 0.153, 6.439], [8.396, 3.471, 4.108], [5.037, 2.16, 7.066], [8.479, 0.666, 3.585], [2.374, 8.621, 1.459], [3.955, 8.182, 5.433], [5.455, 5.961, 6.588], [0.841, 0.926, 5.353], [4.238, 10.397, 0.043], [6.522, 0.994, 1.501], [9.339, 1.64, 7.341], [4.488, 1.777, 4.253], [7.408, 5.861, 0.823], [1.604, 6.28, 7.154], [8.752, 3.142, 9.353]], "Ti": [[9.503, 3.533, 7.694], [5.097, 0.865, 5.614], [5.792, 3.465, 8.35], [10.297, 0.34, 6.576]]}}, "run_times": ["melt and quench on the learned potential PET-MAD-S 1.6 (with VASP's single points, to correct its pressure), 6 runs (99 to 101 atoms): 6,886 to 7,109 s each on 4 vCPUs (AMD EPYC).", "r²SCAN+rVV10 relaxation in VASP, 6 runs (99 to 101 atoms): 360 to 901 s each on 16 vCPUs (AMD EPYC, Intel Xeon).", "r²SCAN response to a field in VASP, 4 runs (101 atoms): 1,446 to 1,867 s each on 16 vCPUs (AMD EPYC).", "r²SCAN+rVV10 force constants in VASP, 4 runs (101 atoms): 519 to 1,126 s each on 16 vCPUs (AMD EPYC, Intel Xeon).", "r²SCAN+rVV10 elastic constants in VASP, 6 runs (99 to 101 atoms): 1,032 to 1,723 s each on 16 vCPUs (AMD EPYC, Intel Xeon).", "HSE06 levels in VASP, 4 runs (101 atoms): 172 to 239 s each on 16 vCPUs (AMD EPYC, Intel Xeon).", "r²SCAN optical spectrum in VASP, 4 runs (101 atoms): 539 to 1,258 s each on 16 vCPUs (AMD EPYC, Intel Xeon)."]}